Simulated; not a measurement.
{"formula": "Mo3Co2N", "space_group": "P4_132", "property": "surface energy and work function", "of": {"face": "(1 0 0)", "termination": "Mo, with Co at 0.16 Å beneath it as cut"}, "method": {"name": "r²SCAN on a slab", "program": "dft", "known_error": "In our r²SCAN tests on four faces of Fe and Ni, work functions were 0.25 to 1.0 eV too low, and Fe's mean surface energy matched measurement; other magnets' are untested."}, "notes": ["The slab was started in the crystal's magnetic order, and no other was tried at the face.", "The surface stress is rough: in our test on one face of a metal, it went from 0.8 to 1.9 N/m with the mesh and the thickness.", "The moments are sizes, for each element's outermost atoms, however deep those lie. Each is within a sphere whose radius is about 0.4 of its atom's shortest bond, so a change in that bond at the face changes the value by that alone.", "The cut breaks 31.8 Mo–Co (2.70 to 2.83 Å), 18.2 Mo–Mo (2.78 to 2.80 Å), 9.1 Mo–N (2.08 Å) and 4.5 Co–Co (2.45 Å) bonds per nm², for the two new faces together.", "The slab is bare and stoichiometric. A learned potential (PET-OMat) chose its cut and starting positions, from which r²SCAN relaxed it. A reconstruction may have been missed, and no other thickness was tried.", "The remaining notes are on the crystal's structure and ground state.", "r²SCAN can give a metal moments that are too large, or that the real one lacks, and can choose the wrong order.", "r²SCAN puts the magnetic metals Cr, Fe and Co too low in energy beside many of their compounds, so this crystal's energy above the hull may be too high."], "structure": {"cell": {"a": 6.636}, "sites": [["Mo", "12d", 0.125, 0.2028, 0.4528], ["Co", "8c", 0.071, 0.071, 0.071], ["N", "4a", 0.375, 0.375, 0.375]], "relaxed_in": "r²SCAN", "starting_structure": "a measured one from the Crystallography Open Database", "slab": {"atoms": 48, "thickness_A": 13.3, "surface_cell": {"a": 6.64, "b": 6.64, "gamma": 90.0}}}, "values": {"surface_energy_J_per_m2": 2.92, "work_function_eV": 4.35, "tensile_surface_stress_averaged_over_directions_N_per_m": 1.4, "outer_atoms_move_out_from_slab_middle_A": {"Mo": -0.17}, "moment_within_spheres_of_topmost_atoms_μB": {"Co": 1.65}, "their_moment_within_spheres_in_the_crystal_μB": {"Co": 1.65}}, "ground_state": {"method": "r²SCAN", "program": "dft", "energy_above_hull_meV_per_atom": 35, "magnetic_order": "ferromagnetic"}, "run_times": {"this_property": ["The learned potential PET-OMat, first guess at the structure, which DFT may not use (24 atoms): 14 s on 4 vCPUs (AMD EPYC).", "The learned potential PET-OMat, screening and relaxations of candidate slabs, 3 runs (at most 96 atoms): from 89 s (1 face) to 2.1 min (5 faces) on 16 vCPUs (AMD EPYC), summing to 5.3 min.", "r²SCAN relaxation in a fixed cell, 5 runs (spin-polarised, cell with vacuum): from 5.5 min (48 atoms, 36 k-points, 6 steps) to 15 min (96 atoms, 16 k-points, 8 steps) on 16 vCPUs (AMD EPYC), summing to 47 min.", "r²SCAN single point, 8 runs (spin-polarised): from 77 s (24 atoms, 810 k-points) to 14 min (96 atoms, 30 k-points, cell with vacuum) on 16 vCPUs (AMD EPYC), summing to 55 min.", "Together these used 29 vCPU-hours.", "These runs were for 5 cuts of its faces together."]}}